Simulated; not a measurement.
{"formula": "Zr4ON3", "space_group": "Cmmm", "property": "electric field gradients and quadrupole couplings", "method": {"name": "r²SCAN", "program": "dft", "known_error": "In our tests on 74 crystals, 83 quadrupole couplings of various elements lay typically 10% from the measured ones, and within 25% four times in five, though small ones can be far off."}, "notes": ["The gradients are for atoms at rest. Vzz is the tensor's principal value of largest size. A coupling is the size of eQVzz/h, for the isotope's tabulated quadrupole moment Q (Stone, IAEA, INDC(NDS)-0833, 2021). A site's number counts its element's sites in the structure's order."], "caution": "Some of these results are doubtful; see the notes after them.", "structure": {"cell": {"a": 6.481, "b": 9.189, "c": 3.252}, "sites": [["Zr", "4g", 0.2345, 0, 0], ["Zr", "4j", 0, 0.2413, 0.5], ["O", "2c", 0.5, 0, 0.5], ["N", "2d", 0, 0, 0.5], ["N", "4e", 0.25, 0.25, 0]], "relaxed_in": "r²SCAN", "starting_structure": "a calculated one from the Alexandria database"}, "values": {"sites": {"Zr1": {"Vzz_1e21_V_per_m2": -4.97, "asymmetry": 0.28, "isotope": "91Zr", "quadrupole_coupling_size_MHz": 21.2, "highest_NQR_line_MHz": 6.25}, "Zr2": {"Vzz_1e21_V_per_m2": 5.06, "asymmetry": 0.08, "isotope": "91Zr", "quadrupole_coupling_size_MHz": 21.5, "highest_NQR_line_MHz": 6.46}, "O": {"Vzz_1e21_V_per_m2": 0.42, "asymmetry": 0.04, "isotope": "17O", "quadrupole_coupling_size_MHz": 0.26, "highest_NQR_line_MHz": 0.078}, "N1": {"Vzz_1e21_V_per_m2": 0.46, "asymmetry": 0.11, "Vzz_axis": "along a", "isotope": "14N", "quadrupole_coupling_size_MHz": 0.228, "highest_NQR_line_MHz": 0.177}, "N2": {"Vzz_1e21_V_per_m2": 0.73, "asymmetry": 0.78, "Vzz_axis": "at 42° to its shortest bond (to Zr)", "isotope": "14N", "quadrupole_coupling_size_MHz": 0.362, "highest_NQR_line_MHz": 0.342}}}, "ground_state": {"method": "r²SCAN", "program": "dft", "energy_above_hull_meV_per_atom": 78, "magnetic_order": "none"}, "notes_on_the_results": {"notes": ["By Löwdin's projections, N1's p orbital along the axis of Vzz holds 1.39 electrons, and the two across it 1.40 each on average; N2's p orbital along the axis of Vzz holds 1.41 electrons, and the two across it 1.43 each on average. These counts move charge from anions to cations, so they compare only between sites with like neighbours, and to about 0.03 electron. In our tests an imbalance of under 0.2 electron followed the gradient poorly.", "At Zr1, Zr2 and O, a coarser mesh of k-points may change the gradient by up to a quarter, or by 0.04 × 10²¹ V/m² where it is small."]}, "run_times": {"this_property": ["r²SCAN single point with electric field gradients, 2 runs (8 atoms): 10 s (2,000 k-points) and 14 s (3,888 k-points) on 16 vCPUs (AMD EPYC).", "r²SCAN single point (8 atoms, 960 k-points): 19 s on 4 vCPUs (AMD EPYC).", "Together these used 7.7 vCPU-minutes."]}}